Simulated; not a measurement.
{"formula": "YPdAs", "space_group": "P6_3/mmc", "property": "band gap", "method": {"name": "HSE06, without phonons or spin–orbit coupling", "program": "dft", "known_error": "In our tests HSE06 closed several narrow gaps, of up to 0.3 eV, and an optical one of 0.75 eV. A zero can also be false where the real crystal has a lower symmetry."}, "caution": "The crystal's structure or ground state is in some doubt; see the notes after the results.", "values": {"band_gap_eV": 0.0}, "structure": {"cell": {"a": 4.295, "c": 7.531}, "sites": [["Y", "2a", 0, 0, 0], ["Pd", "2c", "1/3", "2/3", 0.25], ["As", "2d", "1/3", "2/3", 0.75]], "relaxed_in": "r²SCAN", "starting_structure": "a calculated one from the Alexandria database"}, "ground_state": {"method": "r²SCAN", "program": "dft", "energy_above_hull_meV_per_atom": 21, "band_gap_eV": 0.0, "magnetic_order": "none"}, "notes_on_the_results": {"notes": ["The remaining notes are on the crystal's structure and ground state.", "Another structure of this formula, one built by analogy with a form of TbPdAs, in space group Pnma, lies 21 meV per atom below the crystal."]}, "run_times": {"this_property": ["HSE06 single point with band energies (6 atoms, 196 k-points, bands at 6 k-points): 25 s on 16 vCPUs (Intel Xeon)."]}}